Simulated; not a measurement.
{"formula": "C14H8I2N4", "space_group": "P2_1/c", "property": "Bader charges", "method": {"name": "r²SCAN+rVV10, with Bader's analysis of the density", "program": "our DFT code", "known_error": "In our tests on over 100 crystals, our DFT code's and VASP's mean charges of an element differed by 0.01 e in the median, and by about 0.3 e at most, in perchlorates, where our DFT code's match a calculation with all the electrons."}, "notes": ["Sites are numbered by element in the order of the structure's list, and are given only where an element's atoms differ by 0.05 e or more.", "A Bader charge is not an oxidation state: in a salt it's usually smaller, and in an alloy it also counts how the atoms share the space.", "Our own script averages the atoms' charges, and gives any maximum of the density on a bond between two like atoms of a non-metal or metalloid to those atoms.", "The values leave out spin–orbit coupling.", "The remaining notes are on the crystal's structure and ground state.", "In a crystal of molecules, the gap in r²SCAN+rVV10 was typically 35 to 45% narrower than by G₀W₀ in our tests.", "With spin–orbit coupling a gap in r²SCAN+rVV10 is usually too narrow, so it needn't be nearer the real one than the gap without."], "values": {"mean_charges_e": {"C": 0.25, "H": 0.11, "N": -1.29, "I": 0.41}, "charges_of_unlike_sites_e": {"C1": 0.57, "C2": 0.57, "C3": 0.0, "C4": 0.01, "C5": 0.08, "C6": 0.94, "C7": -0.43}, "mean_basin_volumes_Å3": {"C": 11.3, "H": 6.3, "N": 19.7, "I": 41.9}}, "structure": {"cell": {"a": 4.157, "b": 6.76, "c": 27.107, "beta": 99.11}, "sites": [["C", "4e", 0.0273, 0.0198, 0.1576], ["C", "4e", 0.0483, 0.2517, 0.0961], ["C", "4e", 0.103, 0.6072, 0.8785], ["C", "4e", 0.1267, 0.6494, 0.314], ["C", "4e", 0.1922, 0.6599, 0.8328], ["C", "4e", 0.3485, 0.5163, 0.8061], ["C", "4e", 0.4582, 0.5709, 0.0113], ["H", "4e", 0.0872, 0.6295, 0.6708], ["H", "4e", 0.1215, 0.2136, 0.5603], ["H", "4e", 0.1505, 0.4606, 0.8939], ["H", "4e", 0.1961, 0.6048, 0.2789], ["N", "4e", 0.1127, 0.0694, 0.1138], ["N", "4e", 0.4742, 0.1047, 0.2858], ["I", "4e", 0.3198, 0.7071, 0.5532]], "relaxed_in": "r²SCAN+rVV10", "starting_structure": "a measured one from the Crystallography Open Database"}, "ground_state": {"method": "r²SCAN+rVV10", "program": "our DFT code", "energy_above_hull_meV_per_atom": 462, "magnetic_order": "none"}, "notes_on_the_results": {"notes": ["The remaining notes are on the crystal's structure and ground state.", "Its volume ends 9% smaller than in the measured structure from which it began. The calculation leaves out thermal and zero-point expansion."]}, "run_times": {"this_property": ["Our DFT code, r²SCAN+rVV10 single point with Bader charges (56 atoms, 48 k-points): 44 s on 16 vCPUs (Intel Xeon)."]}}